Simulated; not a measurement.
{"formula": "EuGd2BeO5", "space_group": "P2_1/c", "property": "band gap", "method": {"name": "HSE06, without phonons or spin–orbit coupling", "program": "our DFT code", "known_error": "In our tests on three rock-salt chalcogenides of divalent europium, HSE06's gap was 1 to 1.5 eV narrower than the measured one, and we have no test on its other compounds."}, "notes": ["The least direct gap is taken within one spin.", "With divalent europium this gap depends on the code: VASP's is usually about 0.3 eV narrower than our DFT code's.", "HSE06 with spin–orbit coupling isn't set up here for magnets.", "Coordinates of k are in the reciprocal axes of the conventional cell.", "The remaining notes are on the crystal's structure and ground state.", "r²SCAN can make the volume of a compound of divalent Eu 5% too small.", "r²SCAN puts europium's filled 4f states too high, so the real gap may be much wider than r²SCAN's.", "r²SCAN can choose the wrong magnetic order, or give one to a crystal that really has none."], "caution": "The crystal's structure or ground state is in some doubt; see the notes after the results.", "values": {"band_gap_eV": 2.68, "gap_type": "between opposite spins", "valence_top_at": "zone-boundary point k = (0.5, 0, 0)", "conduction_bottom_at": "Γ", "least_direct_gap_eV": 2.75, "least_direct_gap_at": "Γ", "band_gap_with_spin_orbit_eV": null}, "structure": {"cell": {"a": 7.126, "b": 6.475, "c": 9.395, "beta": 90.44}, "sites": [["Eu", "4e", 0.0203, 0.0821, 0.3277], ["Gd", "4e", 0.2507, 0.5953, 0.4775], ["Gd", "4e", 0.4774, 0.083, 0.3236], ["Be", "4e", 0.2549, 0.1926, 0.5996], ["O", "4e", 0.0592, 0.1938, 0.0657], ["O", "4e", 0.269, 0.1325, 0.7747], ["O", "4e", 0.2745, 0.6658, 0.7208], ["O", "4e", 0.2707, 0.522, 0.0092], ["O", "4e", 0.4431, 0.181, 0.0687]], "relaxed_in": "r²SCAN", "starting_structure": "a measured one from the Crystallography Open Database"}, "ground_state": {"method": "r²SCAN", "program": "our DFT code", "energy_above_hull_meV_per_atom": 0, "band_gap_eV": 0.88, "magnetic_order": "ferrimagnetic", "kind_of_order_is_decided_in_this_method": false}, "notes_on_the_results": {"notes": ["The valence top is in the minority spin, and the conduction bottom in the other.", "The remaining notes are on the crystal's structure and ground state.", "The magnetic order is undecided, since the lowest states are too close to rank with confidence."]}, "run_times": {"this_property": ["Our DFT code, HSE06 single point with band energies (36 atoms, 18 k-points, bands at 6 k-points, spin-polarised): 92 s on 16 vCPUs (AMD EPYC)."]}}